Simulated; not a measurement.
{"formula": "TlCu(SeO4)(OH)", "space_group": "P2_1/m", "property": "infrared spectrum", "method": {"name": "r²SCAN, from the harmonic vibrations at Γ and the Born charges, with those charges from Berry phases, and with the electronic permittivity in HSE06", "program": "dft", "known_error": "In our tests of r²SCAN on 200 measured infrared and Raman lines of 41 crystals, half of the frequencies were within 1.6% and nine in ten within 7%, soft ones worst, but no intensity was compared with a measurement; none of those tests was on a magnet."}, "notes": ["In our tests HSE06's electronic permittivity was 5% below the measured one in MnO, and 7 to 25% below PBEsol+U's in four oxides.", "By symmetry, the optical modes are 15Ag + 9Bg, seen in Raman spectra alone; and 11Au + 16Bu, seen in infrared spectra alone.", "Only a few kinds of bond are examined in naming a mode's motion, so it may also stretch others.", "The lines are at their harmonic, transverse frequencies. Stability away from Γ wasn't calculated. Intensities are areas, averaged over directions and for a mole of the formula as it's written. A relative one has the largest as 100, and is null where symmetry forbids the line. Brackets give the direction of the field that is absorbed. Only the main shares of the kinetic energy are given.", "Harmonic stretches of bonds to H lie several per cent above the real ones.", "The values leave out spin–orbit coupling.", "The remaining notes are on the crystal's structure and ground state.", "r²SCAN can choose the wrong magnetic order, or give one to a crystal that really has none."], "caution": "The crystal's structure or ground state is in some doubt; see the notes after the results.", "values": {"infrared_active_lines": 27, "strongest_line_cm-1": 844, "its_intensity_km_per_mol": 850, "total_intensity_km_per_mol": 3991, "highest_polar_longitudinal_frequency_cm-1": 3663, "lines": [{"frequency_cm-1": 27, "symmetry": "Ag", "relative_intensity": null, "raman_active": true, "kinetic_energy": "Tl 99%"}, {"frequency_cm-1": 32, "symmetry": "Au (∥ b)", "relative_intensity": 5, "raman_active": false, "kinetic_energy": "Tl 50%, O 23%, Se 17%"}, {"frequency_cm-1": 40, "symmetry": "Bg", "relative_intensity": null, "raman_active": true, "kinetic_energy": "Tl 97%"}, {"frequency_cm-1": 41, "symmetry": "Bu (⊥ b)", "relative_intensity": 2, "raman_active": false, "kinetic_energy": "Tl 52%, Cu 18%, O 16%"}, {"frequency_cm-1": 59, "symmetry": "Ag", "relative_intensity": null, "raman_active": true, "kinetic_energy": "Tl 93%"}, {"frequency_cm-1": 66, "symmetry": "Bg", "relative_intensity": null, "raman_active": true, "kinetic_energy": "O 66%, Se 34%", "motion": "shifts SeO₄ groups"}, {"frequency_cm-1": 68, "symmetry": "Au (∥ b)", "relative_intensity": 4, "raman_active": false, "kinetic_energy": "O 62%, Cu 34%"}, {"frequency_cm-1": 72, "symmetry": "Bu (⊥ b)", "relative_intensity": 8, "raman_active": false, "kinetic_energy": "Tl 44%, Se 27%, O 25%"}, {"frequency_cm-1": 79, "symmetry": "Ag", "relative_intensity": null, "raman_active": true, "kinetic_energy": "Se 49%, O 45%", "motion": "shifts SeO₄ groups"}, {"frequency_cm-1": 102, "symmetry": "Au (∥ b)", "relative_intensity": 0, "raman_active": false, "kinetic_energy": "Cu 88%"}, {"frequency_cm-1": 102, "symmetry": "Bg", "relative_intensity": null, "raman_active": true, "kinetic_energy": "O 84%", "motion": "turns SeO₄ groups"}, {"frequency_cm-1": 104, "symmetry": "Bu (⊥ b)", "relative_intensity": 8, "raman_active": false, "kinetic_energy": "Cu 52%, O 32%"}, {"frequency_cm-1": 110, "symmetry": "Ag", "relative_intensity": null, "raman_active": true, "kinetic_energy": "O 71%, Se 29%"}, {"frequency_cm-1": 118, "symmetry": "Au (∥ b)", "relative_intensity": 2, "raman_active": false, "kinetic_energy": "O 74%, Cu 18%", "motion": "turns SeO₄ groups"}, {"frequency_cm-1": 153, "symmetry": "Ag", "relative_intensity": null, "raman_active": true, "kinetic_energy": "O 73%, Se 26%"}, {"frequency_cm-1": 154, "symmetry": "Bu (⊥ b)", "relative_intensity": 0, "raman_active": false, "kinetic_energy": "O 66%, Cu 28%", "motion": "turns SeO₄ groups"}, {"frequency_cm-1": 171, "symmetry": "Au (∥ b)", "relative_intensity": 0, "raman_active": false, "kinetic_energy": "Cu 83%, O 16%"}, {"frequency_cm-1": 188, "symmetry": "Bg", "relative_intensity": null, "raman_active": true, "kinetic_energy": "O 91%", "motion": "turns SeO₄ groups"}, {"frequency_cm-1": 215, "symmetry": "Bu (⊥ b)", "relative_intensity": 3, "raman_active": false, "kinetic_energy": "Cu 46%, O 42%"}, {"frequency_cm-1": 239, "symmetry": "Au (∥ b)", "relative_intensity": 1, "raman_active": false, "kinetic_energy": "O 73%, Cu 17%"}, {"frequency_cm-1": 247, "symmetry": "Ag", "relative_intensity": null, "raman_active": true, "kinetic_energy": "O 89%", "motion": "shifts OH groups"}, {"frequency_cm-1": 265, "symmetry": "Bu (⊥ b)", "relative_intensity": 19, "raman_active": false, "kinetic_energy": "Cu 59%, O 37%"}, {"frequency_cm-1": 296, "symmetry": "Bu (⊥ b)", "relative_intensity": 5, "raman_active": false, "kinetic_energy": "O 77%, Cu 16%"}, {"frequency_cm-1": 322, "symmetry": "Ag", "relative_intensity": null, "raman_active": true, "kinetic_energy": "O 99%", "motion": "bends SeO₄ groups"}, {"frequency_cm-1": 337, "symmetry": "Bu (⊥ b)", "relative_intensity": 12, "raman_active": false, "kinetic_energy": "O 88%", "motion": "bends SeO₄ groups"}, {"frequency_cm-1": 345, "symmetry": "Bg", "relative_intensity": null, "raman_active": true, "kinetic_energy": "O 89%", "motion": "bends SeO₄ groups"}, {"frequency_cm-1": 348, "symmetry": "Au (∥ b)", "relative_intensity": 6, "raman_active": false, "kinetic_energy": "O 84%", "motion": "bends SeO₄ groups"}, {"frequency_cm-1": 350, "symmetry": "Ag", "relative_intensity": null, "raman_active": true, "kinetic_energy": "O 74%, Se 26%", "motion": "bends SeO₄ groups"}, {"frequency_cm-1": 363, "symmetry": "Bu (⊥ b)", "relative_intensity": 12, "raman_active": false, "kinetic_energy": "O 75%, Se 20%", "motion": "bends SeO₄ groups"}, {"frequency_cm-1": 399, "symmetry": "Bu (⊥ b)", "relative_intensity": 19, "raman_active": false, "kinetic_energy": "O 60%, Se 29%", "motion": "bends SeO₄ groups"}, {"frequency_cm-1": 403, "symmetry": "Ag", "relative_intensity": null, "raman_active": true, "kinetic_energy": "O 81%, Se 17%", "motion": "bends SeO₄ groups"}, {"frequency_cm-1": 420, "symmetry": "Bg", "relative_intensity": null, "raman_active": true, "kinetic_energy": "O 88%", "motion": "shifts OH groups"}, {"frequency_cm-1": 437, "symmetry": "Ag", "relative_intensity": null, "raman_active": true, "kinetic_energy": "O 90%", "motion": "shifts OH groups"}, {"frequency_cm-1": 492, "symmetry": "Bg", "relative_intensity": null, "raman_active": true, "kinetic_energy": "O 90%", "motion": "stretches Cu–O"}, {"frequency_cm-1": 493, "symmetry": "Au (∥ b)", "relative_intensity": 10, "raman_active": false, "kinetic_energy": "O 87%", "motion": "bends SeO₄ groups"}, {"frequency_cm-1": 511, "symmetry": "Au (∥ b)", "relative_intensity": 19, "raman_active": false, "kinetic_energy": "O 64%, Cu 27%", "motion": "shifts OH groups"}, {"frequency_cm-1": 525, "symmetry": "Bu (⊥ b)", "relative_intensity": 16, "raman_active": false, "kinetic_energy": "O 69%, Cu 28%", "motion": "shifts OH groups"}, {"frequency_cm-1": 715, "symmetry": "Ag", "relative_intensity": null, "raman_active": true, "kinetic_energy": "O 56%, H 37%", "motion": "stretches Se–O antisymmetrically"}, {"frequency_cm-1": 720, "symmetry": "Bu (⊥ b)", "relative_intensity": 32, "raman_active": false, "kinetic_energy": "O 56%, H 36%", "motion": "stretches Se–O antisymmetrically"}, {"frequency_cm-1": 737, "symmetry": "Ag", "relative_intensity": null, "raman_active": true, "kinetic_energy": "H 55%, O 39%", "motion": "turns OH groups"}, {"frequency_cm-1": 752, "symmetry": "Bu (⊥ b)", "relative_intensity": 64, "raman_active": false, "kinetic_energy": "H 55%, O 41%", "motion": "turns OH groups"}, {"frequency_cm-1": 836, "symmetry": "Bg", "relative_intensity": null, "raman_active": true, "kinetic_energy": "O 61%, H 24%", "motion": "stretches Se–O antisymmetrically"}, {"frequency_cm-1": 837, "symmetry": "Ag", "relative_intensity": null, "raman_active": true, "kinetic_energy": "O 94%", "motion": "stretches Se–O"}, {"frequency_cm-1": 839, "symmetry": "Bu (⊥ b)", "relative_intensity": 19, "raman_active": false, "kinetic_energy": "O 96%", "motion": "stretches Se–O"}, {"frequency_cm-1": 844, "symmetry": "Au (∥ b)", "relative_intensity": 100, "raman_active": false, "kinetic_energy": "O 65%, H 18%, Se 17%", "motion": "stretches Se–O antisymmetrically"}, {"frequency_cm-1": 880, "symmetry": "Bu (⊥ b)", "relative_intensity": 52, "raman_active": false, "kinetic_energy": "O 76%, Se 22%", "motion": "stretches Se–O antisymmetrically"}, {"frequency_cm-1": 890, "symmetry": "Ag", "relative_intensity": null, "raman_active": true, "kinetic_energy": "O 78%, Se 22%", "motion": "stretches Se–O antisymmetrically"}, {"frequency_cm-1": 914, "symmetry": "Au (∥ b)", "relative_intensity": 0, "raman_active": false, "kinetic_energy": "H 67%, O 26%", "motion": "turns OH groups"}, {"frequency_cm-1": 918, "symmetry": "Bg", "relative_intensity": null, "raman_active": true, "kinetic_energy": "H 64%, O 28%", "motion": "turns OH groups"}, {"frequency_cm-1": 3656, "symmetry": "Bu (⊥ b)", "relative_intensity": 48, "raman_active": false, "kinetic_energy": "H 94%", "motion": "stretches O–H"}, {"frequency_cm-1": 3659, "symmetry": "Ag", "relative_intensity": null, "raman_active": true, "kinetic_energy": "H 94%", "motion": "stretches O–H"}]}, "structure": {"cell": {"a": 4.58, "b": 5.933, "c": 9.127, "beta": 94.81}, "sites": [["Tl", "2e", 0.0925, 0.25, 0.3842], ["Cu", "2a", 0, 0, 0], ["H", "2e", 0.4003, 0.25, 0.1048], ["Se", "2e", 0.4874, 0.25, 0.7709], ["O", "2e", 0.1878, 0.25, 0.1014], ["O", "2e", 0.6632, 0.25, 0.6226], ["O", "2e", 0.7332, 0.25, 0.9231], ["O", "4f", 0.2934, 0.0198, 0.7859]], "relaxed_in": "r²SCAN", "starting_structure": "a measured one from the Crystallography Open Database"}, "ground_state": {"method": "r²SCAN", "program": "dft", "energy_above_hull_meV_per_atom": 0, "magnetic_order": "antiferromagnetic"}, "notes_on_the_results": {"notes": ["The Born charges, as means over directions and each element's atoms, are 1.87 for Tl, 2.01 for Cu, 0.46 for H, 3.61 for Se and −1.59 for O. A line's dipole needn't follow from the mean Born charges, since their principal values run from 1.56 to 2.25 for Tl and from −2.68 to −1.02 for O.", "The remaining notes are on the crystal's structure and ground state.", "Without a U, the gap in r²SCAN of a compound with moments on an open d shell can be several times too narrow."]}, "run_times": {"this_property": ["r²SCAN finite-difference Γ-point phonons with their ground state (36 atoms, 32 k-points, spin-polarised): 15 min on 16 vCPUs (AMD EPYC).", "r²SCAN single point with Berry-phase polarisation, 34 runs (36 atoms, 80 k-points, spin-polarised): 22 s to 1.8 min each on 16 vCPUs (AMD EPYC), summing to 44 min.", "HSE06 single point (36 atoms, 12 k-points, spin-polarised): 40 s on 16 vCPUs (Intel Xeon).", "HSE06 DFPT permittivity and Born charges with their ground state (36 atoms, 12 k-points, further k-points of its own for the field's response, spin-polarised): 7.2 min on 32 vCPUs (AMD EPYC).", "Together these used 20 vCPU-hours."]}}